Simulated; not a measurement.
{"formula": "Sb2SeS2", "space_group": "Pnma", "property": "Seebeck coefficient against doping and temperature", "of": {"carriers": "holes"}, "method": {"name": "Boltzmann equation at a constant relaxation time, on HSE06's bands with spin–orbit coupling, as our own script fitted them to its levels and r²SCAN's", "program": "The DFT code and BoltzTraP2 26.3.1", "known_error": "In our tests on 16 doped crystals with gaps under 1 eV in r²SCAN, it missed 66 measured coefficients by 20 μV/K in the median, and nine in ten by under 70. Our checks add no k-points between the lines that a note describes, so a value can occasionally be off by several times what they show, above all where many bands cross near an edge, as in a supercell."}, "notes": ["Each mass is that of one parabolic band with as many holes and the same conductivity or Seebeck coefficient. Those are of the holes alone, and count the undoped crystal's own among them.", "While one sign of carrier conducts, the coefficient depends on how the relaxation time changes with energy, and not on its length. The second set of values has scattering in proportion to the density of states, which in doped crystals missed measurements by more, nearly always falling short, and sometimes had the wrong sign.", "Doping only moves the Fermi level in the static crystal's bands, which is crude at 10²¹ per cm³. Phonon drag and polarons are left out, and whether the crystal can be so doped or so heated isn't calculated.", "The remaining notes are on the crystal's structure and ground state.", "Without spin–orbit coupling, a narrow gap in r²SCAN+rVV10 of a compound of Sb, Te, Hg or Tl can be too wide as well as too narrow."], "caution": "Some of these results are doubtful; see the notes after them.", "values": {"net_doping_per_cm3": [1e+18, 1e+19, 1e+20, 1e+21], "seebeck_coefficient_microvolt_per_K": {"300 K": [363, 184, 67, 47], "600 K": [480, 290, 141, 77], "900 K": [224, 368, 209, 100]}, "seebeck_coefficient_with_scattering_by_density_of_states_microvolt_per_K": {"300 K": [298, 126, 4, 48], "600 K": [396, 204, 42, 39], "900 K": [358, 266, 92, 36]}, "seebeck_coefficient_by_axis_microvolt_per_K": {"a": {"300 K": [363, 178, 57, -1], "600 K": [462, 270, 110, 20], "900 K": [387, 332, 158, 45]}, "b": {"300 K": [null, null, 73, 51], "600 K": [null, null, 153, 81], "900 K": [189, 382, 222, 103]}, "c": {"300 K": [null, null, 29, 45], "600 K": [null, null, 83, 81], "900 K": [321, 314, 149, 106]}}, "conductivity_over_relaxation_time_1e18_per_ohm_m_s": {"300 K": [null, null, 11, 54], "600 K": [0.12, 1.2, 9.5, 54], "900 K": [0.19, 0.93, 8.0, 53]}, "conductivity_over_relaxation_time_by_axis_1e18_per_ohm_m_s": {"a": {"300 K": [0.08, 0.77, 5.3, 11], "600 K": [0.061, 0.58, 4.2, 11], "900 K": [0.067, 0.4, 3.1, 10]}, "b": {"300 K": [null, null, 25, 150], "600 K": [null, null, 22, 150], "900 K": [0.44, 2.1, 19, 140]}, "c": {"300 K": [null, null, 3.2, 6.3], "600 K": [null, null, 2.4, 6.8], "900 K": [0.046, 0.26, 1.8, 7.3]}}, "undoped_seebeck_coefficient_microvolt_per_K": {"600 K": null, "900 K": -50}, "undoped_seebeck_coefficient_with_scattering_by_density_of_states_microvolt_per_K": {"600 K": 491, "900 K": 286}, "undoped_seebeck_coefficient_by_axis_microvolt_per_K": {"a": {"600 K": 404, "900 K": 266}, "b": {"600 K": null, "900 K": -103}, "c": {"600 K": null, "900 K": 152}}, "undoped_conductivity_over_relaxation_time_1e18_per_ohm_m_s": {"600 K": 0.0074, "900 K": 0.16}, "undoped_conductivity_over_relaxation_time_by_axis_1e18_per_ohm_m_s": {"a": {"600 K": 0.0027, "900 K": 0.046}, "b": {"600 K": 0.018, "900 K": 0.4}, "c": {"600 K": null, "900 K": 0.033}}, "undoped_carriers_of_each_sign_per_cm3": {"600 K": 3.5e+16, "900 K": 8.6e+17}, "fermi_level_below_the_valence_band_top_eV": {"300 K": [-0.04, 0.03, 0.17, 0.38], "600 K": [-0.15, -0.03, 0.13, 0.38], "900 K": [-0.27, -0.12, 0.08, 0.37]}, "conductivity_mass_in_electron_masses": {"300 K": [null, null, 0.25, 0.52], "600 K": [0.23, 0.24, 0.3, 0.52], "900 K": [0.3, 0.31, 0.35, 0.53]}, "seebeck_mass_in_electron_masses": {"300 K": [0.36, 0.39, 0.49, 1.6], "600 K": [0.46, 0.47, 0.6, 1.3], "900 K": [0.62, 0.63, 0.74, 1.2]}, "highest_power_factor_over_relaxation_time_1e10_W_per_m_K2_s": {"300 K": null, "600 K": 33, "900 K": 54}, "doping_at_that_power_factor_per_cm3": {"300 K": null, "600 K": 8e+20, "900 K": 7e+20}, "seebeck_coefficient_at_that_power_factor_microvolt_per_K": {"300 K": null, "600 K": 85, "900 K": 115}, "with_a_coefficient_of_at_least_100_microvolt_per_K": {"highest_power_factor_over_relaxation_time_1e10_W_per_m_K2_s": {"300 K": null, "600 K": 28}, "doping_at_that_power_factor_per_cm3": {"300 K": null, "600 K": 4e+20}, "seebeck_coefficient_at_that_power_factor_microvolt_per_K": {"300 K": null, "600 K": 100}}, "gap_of_these_bands_eV": 0.73}, "structure": {"cell": {"a": 8.658, "b": 5.49, "c": 11.823}, "sites": [["Sb", "4c", 0.138, 0.25, 0.2345], ["Sb", "4c", 0.1504, 0.25, 0.9054], ["Se", "4c", 0.3411, 0.25, 0.0732], ["S", "4c", 0.3635, 0.25, 0.7662], ["S", "4c", 0.4018, 0.25, 0.3962]], "relaxed_in": "r²SCAN+rVV10", "starting_structure": "a calculated one from the Alexandria database"}, "ground_state": {"method": "r²SCAN+rVV10", "program": "dft", "energy_above_hull_meV_per_atom": 89, "magnetic_order": "none"}, "notes_on_the_results": {"notes": ["The bands are r²SCAN's, corrected by a fit to HSE06's own levels at 35 k-points. Near the edges the fit misses a point that is left out of it by about 3 meV, on average.", "The bands have a gap of 0.73 eV, against a gap of 0.53 eV in r²SCAN with spin–orbit coupling. HSE06 was made self-consistent on a thin k-mesh, which can widen a narrow gap by about 0.05 eV.", "Within 0.3 eV of their top, the valence bands have maxima at a point near k = (0, 0.47, 0) (2 valleys). Here k is in the reciprocal axes of the conventional cell. Valleys with a barrier of under 15 meV between them count as one. Where two bands cross, the interpolation can make the crossing look like a valley.", "The sums count the calculated bands' states within 1.2 eV of the band edges, with BoltzTraP2's limit on the Fermi function's argument (fd._FD_XMAX) set to 60. For the second set, our script finds the mean squared velocity at each energy in bins of 0.005 meV, on up to eight randomly shifted k-meshes.", "BoltzTraP2 interpolated the bands from 1,146 k-points that symmetry leaves distinct, and misses further points near the edges by about 4 meV. The crystal's lattice planes lie up to 11.8 Å apart, so each k-point near a band edge was put on a line of 16 across the zone, at right angles to those planes. As a check, the sums were repeated with lines of half as many, and with a Fourier series that is smoother from one line to the next, each time with other random shifts. That changes the given tables of Seebeck coefficients and conductivities by 5% or less, with a coefficient's size taken as at least 86 μV/K and at most 500. Any that it changes by over 5%, or doesn't give, is null, as is an axis's coefficient wherever its conductivity is. So is any mass or power factor that rests on one, or itself changes by over 10%, or whose best doping isn't settled.", "The undoped crystal's own electrons and holes change the coefficient by 10 μV/K or more up to 10¹⁸ per cm³ at 900 K, and the second set's often at heavier doping and lower temperature too. Those values hang on the gap, and on giving electrons and holes the same relaxation time.", "The undoped values hang on the gap, and the coefficient above all on the assumption that electrons and holes have the same relaxation time. At 900 K the two sets disagree even in its sign, so the bands alone don't settle it. At 600 K they hold only for a perfect crystal, since a real one's defects can outnumber so few carriers. At 300 K so few carriers cross the gap that they aren't given.", "The values without an axis are for grains of all orientations side by side. It can conduct under 5% as well along c as it does at best, so the coefficient there is of little use, and a few carriers of the other sign can set it.", "The highest power factor is sought among the dopings of 10¹⁷ to 10²¹ per cm³ that give the coefficient the carriers' own sign, and leave the Fermi level within 0.5 eV of the gap. At 600 K its coefficient is under 100 μV/K in size, so the carriers' own conduction of heat would leave a poor thermoelectric.", "The remaining notes are on the crystal's structure and ground state.", "Another structure of this formula, one built by analogy with a form of Sb₂Te₂Se, in space group R-3m, whose strongest bonds, judged by their lengths, form layers, lies 13 meV per atom below the crystal."]}, "run_times": {"this_property": ["r²SCAN single point (20 atoms, 24 k-points): 18 s on 4 vCPUs (Intel Xeon 6975P-C).", "r²SCAN single point (20 atoms, 80 k-points): 13 s on 16 vCPUs (AMD EPYC).", "r²SCAN single point with band energies (20 atoms, 54 k-points, bands at 79 k-points): 18 s on 16 vCPUs (AMD EPYC).", "r²SCAN single point with band energies, 3 runs (20 atoms, 54 k-points): from 24 s (bands at 22 k-points) to 44 s (bands at 35 k-points) on 4 vCPUs, summing to 1.8 min.", "r²SCAN+SOC single point with band energies, 12 runs (20 atoms, 36 k-points): from 24 s (bands at 5 k-points) to 95 s (bands at 64 k-points) on 16 vCPUs (AMD EPYC), summing to 13 min.", "Gaussian-process model of a hybrid's correction to the bands, 3 runs: 3 to 4 s each on 4 vCPUs (AMD EPYC), summing to 10 s.", "HSE06+SOC single point with band energies, 5 runs (20 atoms, 8 k-points, bands at 6 k-points, light settings): 1.7 to 2.0 min each on 32 vCPUs (AMD EPYC), summing to 9.0 min.", "r²SCAN+SOC single point with band energies, 11 runs (20 atoms, 36 k-points): from 74 s to 5.5 min (both of those: bands at 62 k-points) on 16 vCPUs (Intel Xeon), summing to 29 min.", "BoltzTraP2, band interpolation and Boltzmann transport, 3 runs (20 atoms, 20 bands): from 37 s (880 irreducible k-points) to 47 s (1,146 irreducible k-points) on 4 vCPUs, summing to 2.1 min.", "BoltzTraP2, band interpolation and search for valleys (20 atoms, 20 bands, 473 irreducible k-points): 10 s on 4 vCPUs (AMD EPYC).", "Together these used 16 vCPU-hours."]}}